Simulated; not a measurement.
{"formula": "Ca2Au17", "space_group": "R-3m", "property": "plasma frequency and Fermi velocity", "method": {"name": "r²SCAN", "program": "The DFT code and BoltzTraP2 26.3.1", "known_error": "In our tests on 28 metals, its plasma frequencies missed the measured ones by 13% in the median and were mostly too high, most of all in the magnets Fe and FeSn, at 1.7 and 2.6 times the measured."}, "notes": ["BoltzTraP2 interpolated the bands from 3488 irreducible k-points. The sums over the Fermi surface are at 300 K, without spin–orbit coupling. The plasma frequency is Drude's, unscreened. All electrons are taken to have one mean free path λ, which isn't calculated. Correlations that make electrons heavier are left out."], "values": {"plasma_frequency_eV": 4.52, "rms_fermi_velocity_1e5_m_per_s": 8.03, "resistivity_times_mean_free_path_1e-16_ohm_m2": 20.7, "lowest_plasma_frequency_eV": 3.73, "highest_plasma_frequency_eV": 5.77, "resistivity_times_mean_free_path_along_best_axis_1e-16_ohm_m2": 14.1, "resistivity_times_mean_free_path_along_worst_axis_1e-16_ohm_m2": 27.1}, "structure": {"cell": {"a": 9.614, "c": 13.96}, "sites": [["Ca", "6c", 0, 0, 0.3385], ["Au", "6c", 0, 0, 0.1031], ["Au", "9d", 0.5, 0, 0.5], ["Au", "18f", 0.3153, 0, 0], ["Au", "18h", 0.1642, 0.8358, 0.4904]], "relaxed_in": "r²SCAN", "starting_structure": "a calculated one from the Alexandria database"}, "ground_state": {"method": "r²SCAN", "program": "dft", "energy_above_hull_meV_per_atom": 22, "magnetic_order": "none"}, "notes_on_the_results": {"notes": ["The plasma frequency is 3.73 eV in the ab plane and 5.77 along c, with a root mean square of 4.52. On their own k-mesh, these sums have 0.24 states per eV and atom at the Fermi level.", "The resistivity times λ is 27.1 × 10⁻¹⁶ Ω m² in the ab plane and 14.1 along c, with a harmonic mean of 20.7."]}, "run_times": {"this_property": ["r²SCAN single point with band energies, 18 runs (19 atoms, 112 k-points): from 18 s (bands at 85 k-points) to 3.5 min (bands at 581 k-points) on 16 vCPUs (Intel Xeon), summing to 29 min.", "BoltzTraP2, band interpolation and Boltzmann transport, 5 runs (19 atoms, 6 bands): from 5 s (31 irreducible k-points) to 11 s (1,248 irreducible k-points) on 4 vCPUs (AMD EPYC), summing to 33 s.", "BoltzTraP2, band interpolation and Boltzmann transport (19 atoms, 6 bands, 3,488 irreducible k-points): 39 s on 32 vCPUs (AMD EPYC).", "Together these used 8.2 vCPU-hours."]}}